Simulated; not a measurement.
{"formula": "Sr2MnO3F", "space_group": "P4/nmm", "property": "refractive index and optical absorption", "method": {"name": "r²SCAN+U by independent particles, moved to HSE06's gap, without excitons, local fields, phonons or spin–orbit coupling", "program": "dft", "known_error": "We have no test on magnets, and in our tests on 54 other crystals with direct gaps over 1.2 eV, it missed the refractive index measured below the gap by 3% on average."}, "notes": ["The onsets share the error of HSE06's gap. In our tests on 44 magnetic insulators of 3d metals, HSE06 missed the measured gap, mostly an edge of absorption, by 0.7 eV on average, and was usually too wide.", "The remaining notes are on the crystal's structure and ground state.", "In our tests on oxides, the gap in r²SCAN with a U missed measured ones by 0.5 eV on average, and was about as often too wide as too narrow.", "r²SCAN+U can choose the wrong magnetic order, or give one to a crystal that really has none."], "caution": "Some of these results are doubtful; see the notes after them.", "values": {"refractive_index_at_long_wavelengths": 1.88, "electronic_permittivity": 3.54, "refractive_index_at_589_nm": 1.93, "refractive_index_at_589_nm_by_polarisation": {"across c": 1.97, "along c": 1.83}, "birefringence_at_long_wavelengths": 0.116, "birefringence_at_589_nm": 0.141, "abbe_number": 26, "onset_of_direct_absorption_at_1_per_μm_eV": 3.55, "onset_above_band_gap_eV": 0.76, "onset_of_direct_absorption_at_10_per_μm_eV": 4.25, "direct_absorption_at_589_nm_per_μm": 0, "efficiency_of_an_ideal_solar_cell_0.5_μm_thick_by_direct_absorption_percent": 1.3}, "structure": {"origin_choice": 2, "cell": {"a": 3.779, "c": 13.513}, "sites": [["Sr", "2c", 0.25, 0.25, 0.0989], ["Sr", "2c", 0.25, 0.25, 0.3783], ["Mn", "2c", 0.25, 0.25, 0.7662], ["O", "2c", 0.25, 0.25, 0.9172], ["O", "4f", 0.75, 0.25, 0.2558], ["F", "2c", 0.25, 0.25, 0.5632]], "relaxed_in": "r²SCAN+U (U = 1.7 eV on Mn)", "starting_structure": "a calculated one from the Open Quantum Materials Database"}, "ground_state": {"method": "r²SCAN+U", "program": "dft", "energy_above_hull_meV_per_atom": 27, "magnetic_order": "antiferromagnetic", "kind_of_order_is_decided_in_this_method": false}, "notes_on_the_results": {"notes": ["Every transition is moved up by 1.48 eV, which makes the least direct gap 2.95 eV, as in HSE06. The band gap in HSE06 is 2.79 eV, and without phonons nothing is absorbed between the two.", "The transition across r²SCAN+U's least direct gap is forbidden or nearly so: its Kane energy 2|p|²/m is under 0.01 eV. The first transition at that point whose mean Kane energy is 1 eV or more lies 1.63 eV higher.", "Direct absorption that is under 1 per μm, but can still matter in a thick piece, begins at the least direct gap of 2.95 eV.", "Some polarisation reaches 1 per μm at 3.53 eV, and at 4.26 eV all of them do, a spread of 0.73 eV. By axis, it is first reached at 3.54 eV across c and 4.26 eV along c.", "Up to 10 eV, the mean ε₂, smoothed, has peaks of 1.2 at 4.7 eV, 2.0 at 5.2 eV, 4.6 at 7.2 eV and 2.6 at 9.2 eV.", "Sunlight (AM1.5G) offers 3.2 mA/cm² above the band gap of 2.79 eV, of which a film 500 nm thick on a mirror, with no reflection at its front, absorbs 0.6 by direct transitions. With only the radiative loss of a perfect absorber with that gap, a film's efficiency would be 1.3%. That is as uncertain as the absorption near the edge.", "The shift exceeds the gap that it corrects, so the strength of the absorption near the edge is uncertain. Where that absorption is strong, the index is uncertain too, even at long wavelengths. In a magnet one shift for all transitions is crude, and those within an ion's own shell, which colour many such crystals, are missing.", "The order of its spins splits polarisations that the given structure makes alike, so the spread of the onsets is unsure, and the birefringence may owe something to that order."]}, "run_times": {"this_property": ["HSE06 single point with band energies (28 atoms, 16 k-points, bands at 5 k-points, spin-polarised): 64 s on 16 vCPUs (AMD EPYC).", "r²SCAN+U single point with independent-particle optics, 2 runs (28 atoms, 256 k-points, spin-polarised): 94 s (1 k-point for the optics, 96 empty bands) and 84 min (143 empty bands) on 16 vCPUs (AMD EPYC).", "Together these used 23 vCPU-hours."]}}